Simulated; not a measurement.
{"formula": "Zr5InPb3", "space_group": "P6_3/mcm", "property": "plasma frequency and Fermi velocity", "method": {"name": "r²SCAN", "program": "The DFT code and BoltzTraP2 26.3.1", "known_error": "In our tests on 28 metals, its plasma frequencies missed the measured ones by 13% in the median and were mostly too high, most of all in the magnets Fe and FeSn, at 1.7 and 2.6 times the measured."}, "notes": ["BoltzTraP2 interpolated the bands from 768 irreducible k-points. The sums over the Fermi surface are at 300 K, without spin–orbit coupling. The plasma frequency is Drude's, unscreened. All electrons are taken to have one mean free path λ, which isn't calculated. Correlations that make electrons heavier are left out."], "structure": {"cell": {"a": 8.907, "c": 6.01}, "sites": [["Zr", "4d", "1/3", "2/3", 0], ["Zr", "6g", 0.2789, 0, 0.25], ["In", "2b", 0, 0, 0], ["Pb", "6g", 0.6168, 0, 0.25]], "relaxed_in": "r²SCAN", "starting_structure": "a calculated one from the Materials Project"}, "values": {"plasma_frequency_eV": 2.56, "rms_fermi_velocity_1e5_m_per_s": 3.12, "resistivity_times_mean_free_path_1e-16_ohm_m2": 25.3, "lowest_plasma_frequency_eV": 1.92, "highest_plasma_frequency_eV": 3.51, "resistivity_times_mean_free_path_along_best_axis_1e-16_ohm_m2": 15.3, "resistivity_times_mean_free_path_along_worst_axis_1e-16_ohm_m2": 37.7}, "ground_state": {"method": "r²SCAN", "program": "dft", "energy_above_hull_meV_per_atom": 0, "magnetic_order": "none"}, "notes_on_the_results": {"notes": ["The plasma frequency is 1.92 eV in the ab plane and 3.51 along c, with a root mean square of 2.56. On their own k-mesh, these sums have 0.59 states per eV and atom at the Fermi level.", "The resistivity times λ is 37.7 × 10⁻¹⁶ Ω m² in the ab plane and 15.3 along c, with a harmonic mean of 25.3."]}, "run_times": {"this_property": ["r²SCAN single point with band energies, 9 runs (18 atoms, 175 k-points): from 15 s (bands at 60 k-points) to 72 s (bands at 768 k-points) on 16 vCPUs, summing to 5.8 min.", "BoltzTraP2, band interpolation and Boltzmann transport, 5 runs (18 atoms, 10 bands): from 3 s (30 irreducible k-points) to 12 s (768 irreducible k-points) on 4 vCPUs (AMD EPYC), summing to 27 s.", "Together these used 95 vCPU-minutes."]}}